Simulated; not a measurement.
{"step": "MoCp2* + O* → Mo(cyclo[CCHCHCHCH])(Cp)* + OH*", "abbreviations": {"Cp": "cyclopentadienyl, C5H5"}, "face": "Mo(110)", "about": "Part of a network of reactions for the thermal atomic layer deposition of Mo on itself. The slab was cut from the crystal at rev-vdW-DF2's lattice (a = 3.149 Å), and is 6.7 Å thick, with its lowest 50% of atoms held. In rev-vdW-DF2's tests of this slab with Cl, CO and an adatom, a finer k-mesh than the energies' moved an energy of adsorption by up to 0.03 eV (1.5%), a wider cell (where the site was the same) by 0.02 eV (0.8%), and more held layers by 0.02 eV (0.9%), where the percentages are of those energies' mean size. ", "method": "Plane-wave PAW DFT in our DFT code. rev-vdW-DF2 made the structures and vibrations, from starts that learned potentials proposed, and r²SCAN+rVV10, optB88-vdW and RPBE are single points on those structures. optB88-vdW is close kin to rev-vdW-DF2, so their agreement shows little, and RPBE has no dispersion, so it binds large fragments too weakly. A star marks what is adsorbed. Each fragment is alone in its cell on a clean face, where a film that grows is crowded and rough. Energies are electronic, with no zero-point energy unless they say so. The slab is Mo100, with its lowest 50 atoms held, in a cell of 1.75 nm² by 25 Å, with a dipole correction. Its k-mesh is 2×2 shifted for structures and 3×3 for energies, which are extrapolated from a Gaussian smearing of 0.2 eV. Each energy had a search for lower electronic states. rev-vdW-DF2's also tested for a magnet, and the other methods have spin only where it found one. Wavenumbers are with the slab held still, so by the reduced mass the stretch of a bond to one of its atoms is too low, by up to about half where that atom is much the lighter. Reactants and products are each at their lowest found, and apart, from runs that aren't among those timed here. Atoms count as bonded within 1.22 times the sum of their covalent radii plus 0.1 Å, and hollows of different stacking aren't told apart.", "search": "The learned potential PET-MAD began 18 scans and 40 guesses with the bonds half made, and refined the lowest, which it also tried at 24 other places. Another learned potential climbed from 32 copies of the lowest tops. DFT tried 3 of the lowest paths, and a lower one may exist. Moves between sites and conformers are taken to be faster than the step. One calculator jumped between all these structures, which is the likely cause of any warning on its trajectory's energy.", "known_errors": ["Against 15 barriers of small molecules on Ru, Rh, Ir and NiAl, derived from measurements (three are those of functionals that match molecular beams, one of them RPBE), the mean absolute error was 0.41 eV (46% of the mean size) in rev-vdW-DF2, 0.50 (55%) in r²SCAN+rVV10, 0.35 (39%) in optB88-vdW and 0.16 (18%) in RPBE. On average rev-vdW-DF2 put the 7 from the gas 0.56 eV (77%) too low, the 5 splittings on the surface 0.29 eV (31%) too low and the 3 recombinations 0.28 eV (22%) too high. In rev-vdW-DF2, 29 differences between them of over 0.2 eV (0.87 on average) were 58% off, and 86% had the right sign. So rev-vdW-DF2 missed our pass mark (0.2 eV and 25%, with differences under 50% off and 85% right in sign). RPBE met it. Trends between faces are barely tested. No measured case had a halogen, a precursor or a large ligand, or was on Mo or a silicide.", "In all 26 whole reactions that were checked against tabulated enthalpies (of metal halides, carbonyls and RuO₄), all four methods put the way from the gaseous precursor to the film too far uphill, by a mean 1.6 to 1.9 eV a molecule (47% to 57% of the mean size). Their spread doesn't show this error, and how it's shared among the steps is unknown.", "A random 162 steps were searched again on PET-MAD alone, about three times as hard and from another seed. In rev-vdW-DF2 its top was over 0.1 eV lower (about 14% of a typical barrier) in 24, and that much higher in 11. Only 10 of the lower ones were converged saddles that lead to the products, and those were at most 0.5 eV lower.", "As a test of the program alone, VASP made r²SCAN+rVV10 single points on the same structures for 1099 steps of smaller fragments without spin. Its barriers differed from our DFT code's by a mean 0.004 eV (0.6% of their mean size), and by at most 0.03."], "outcome": "The top is a saddle that was converged on DFT's forces, with a negative curvature along its mode. DFT relaxations from its two sides gave the structures before and after it. Those could stop at 0.05 eV/Å, so either may be a shelf and no true minimum.", "top_above_the_reactants_eV": {"rev-vdW-DF2": 1.49, "r²SCAN+rVV10": 1.54, "optB88-vdW": 1.54, "RPBE": 1.65, "range": "0.16 eV, 10% of their mean size (0.05 eV without RPBE)"}, "reaction_energy_eV": {"rev-vdW-DF2": 0.51, "r²SCAN+rVV10": 0.51, "optB88-vdW": 0.47, "RPBE": 0.44, "range": "0.07 eV, 15% of their mean size (0.04 eV without RPBE)", "signs": "agree"}, "rates": {"about": "By transition-state theory, at kT/h over the highest in free energy of the top and the two sides, with no tunnelling, diffusion or count of equivalent paths. Where two fragments meet, a constant is per site, and is to be multiplied by both coverages. The adsorbate's atoms vibrate harmonically on a rigid slab, with imaginary modes and those under 50 cm⁻¹ raised to that, which understates the entropy of what is loosely bound.", "°C": [200, 300, 400], "forward": {"rev-vdW-DF2_zero_point_change_to_the_top_eV": -0.12, "rev-vdW-DF2_prefactor_over_the_top_at_300_°C_per_s": "5.2e+12", "log10_rate_constant_per_s": {"rev-vdW-DF2": [-2.0, 0.6, 2.5], "r²SCAN+rVV10": [-2.5, 0.2, 2.1], "optB88-vdW": [-2.5, 0.2, 2.1], "RPBE": [-3.7, -0.8, 1.3], "range": [1.7, 1.4, 1.2], "range_without_RPBE": [0.5, 0.4, 0.4]}}, "backward": {"rev-vdW-DF2_zero_point_change_to_the_top_eV": -0.16, "rev-vdW-DF2_prefactor_over_the_top_at_300_°C_per_s": "1.3e+12", "log10_rate_constant_per_s": {"rev-vdW-DF2": [3.4, 5.0, 6.1], "r²SCAN+rVV10": [2.9, 4.5, 5.7], "optB88-vdW": [2.4, 4.1, 5.3], "RPBE": [1.0, 2.9, 4.3], "range": [2.4, 2.1, 1.8], "range_without_RPBE": [1.0, 0.9, 0.8]}}}, "in_rev-vdW-DF2": {"apart": {"MoCp2*": "Mo to 4 Mo; C to 1 Mo (×4); C to 2 Mo; C to 3 Mo; H to 1 Mo", "O*": "O to 3 Mo", "Mo(cyclo[CCHCHCHCH])(Cp)*": "Mo to 4 Mo; C to 1 Mo (×4); C to 2 Mo (×2)", "OH*": "O to 3 Mo"}, "along_the_path": {"before": {"eV_against_the_top_on_the_structures_mesh": -1.09, "parting_C6–H7_Å": 1.09, "forming_H7–O22_Å": 2.29, "bonded": "Mo to 4 Mo; C to 1 Mo (×3); C to 2 Mo; C to 3 Mo; O to 3 Mo"}, "top": {"eV_against_the_top_on_the_structures_mesh": 0.0, "parting_C6–H7_Å": 1.46, "forming_H7–O22_Å": 1.22, "bonded": "Mo to 4 Mo; C to 1 Mo (×4); H to 1 Mo; C to 2 Mo; C to 3 Mo; O to 3 Mo"}, "after": {"eV_against_the_top_on_the_structures_mesh": -0.51, "parting_C6–H7_Å": 2.72, "forming_H7–O22_Å": 0.97, "bonded": "Mo to 4 Mo; C to 2 Mo (×3); C to 1 Mo (×3); O to 3 Mo"}}, "at_the_top": {"bonds_to_the_slab_Å": {"Mo1–Mo(s)": [2.51, 2.63, 2.63, 3.35], "C6–Mo(s)": [2.39], "H7–Mo(s)": [2.06], "C12–Mo(s)": [2.34], "C14–Mo(s)": [2.6, 2.61], "C16–Mo(s)": [2.19], "C18–Mo(s)": [2.44, 2.49, 2.68], "C20–Mo(s)": [2.21], "O22–Mo(s)": [2.07, 2.11, 2.3]}, "own_bonds_Å": {"Mo1–C2": 2.35, "Mo1–C4": 2.35, "C2–C4": 1.43, "Mo1–C6": 2.37, "C4–C6": 1.46, "Mo1–C8": 2.31, "C6–C8": 1.46, "Mo1–C10": 2.34, "C2–C10": 1.43, "C8–C10": 1.43, "C12–C14": 1.45, "C14–C16": 1.45, "C16–C18": 1.46, "Mo1–C20": 2.38, "C12–C20": 1.49, "C18–C20": 1.51, "Mo1–H21": 2.14, "H7–O22": 1.22}, "bader_charge_e": -2.0, "bader_charges_e": {"Mo1": 0.58, "C2": -0.14, "C4": -0.16, "C6": -0.49, "C8": -0.15, "C10": -0.14, "C12": -0.2, "C14": -0.18, "C16": -0.2, "C18": -0.29, "C20": -0.34, "O22": -1.13}, "work_function_eV": {"clean": 4.84, "with_it": 4.07}, "d_band_centre_of_the_bonded_atoms_when_clean_eV": -0.2, "largest_move_of_a_slab_atom_Å": 0.14, "wavenumbers_cm-1": "1309i 58 98 112 134 155 170 173 180 198 215 263 280 307 330 336 347 411 503 506 553 571 598 632 687 741 753 761 767 802 808 831 841 850 860 875 906 961 973 973 987 1002 1016 1037 1046 1076 1109 1152 1167 1247 1250 1284 1289 1305 1358 1366 1386 2624 2817 3067 3087 3101 3104 3105 3125 3140", "structure_Å": "Mo1 0.00 0.00 1.99; C2 0.41 1.18 3.98; H3 -0.38 1.46 4.67; C4 0.90 1.96 2.90; H5 0.59 2.98 2.69; C6 1.99 1.26 2.22; H7 2.96 2.31 1.95; C8 2.11 0.00 2.95; H9 2.88 -0.75 2.77; C10 1.17 -0.04 4.02; H11 1.05 -0.84 4.74; C12 -3.29 -1.26 2.26; H13 -3.69 -0.36 2.73; C14 -3.99 -2.52 2.29; H15 -5.01 -2.63 2.65; C16 -3.04 -3.61 2.27; H17 -3.19 -4.57 2.76; C18 -1.74 -3.01 1.97; H19 -0.81 -3.55 2.27; C20 -1.82 -1.53 2.23; H21 -1.29 -1.23 3.18; O22 3.46 3.27 1.38; Mo(s) 1.37 -1.15 0.07; Mo(s) 0.42 1.51 0.02; Mo(s) -1.43 -1.12 0.09; Mo(s) -2.29 1.46 0.03; Mo(s) 3.12 1.38 0.12; Mo(s) -4.19 -1.13 0.11; Mo(s) -3.22 -3.68 0.08; Mo(s) -0.46 -3.75 0.02; Mo(s) 2.17 4.10 -0.01; Mo(s) 4.96 3.96 0.07"}}, "notes": ["Whatever has over nine atoms other than H is in a wider cell than the rest. Each energy is taken against its own cell's clean slab."], "doubts": ["Some of these results are doubtful; see the notes after them."], "notes_on_the_results": {"doubts": ["MoCp2* has a ring that lies on the slab, and holds its Mo by only one carbon, so it's well on the way to splitting.", "Mo(cyclo[CCHCHCHCH])(Cp)* has a ring that lies on the slab, and holds its Mo by only one carbon, so it's well on the way to splitting."]}, "run_times": ["a search for a fragment's poses with the learned potential PET-MAD (121 atoms): 434 s on 16 vCPUs (AMD EPYC).", "a search for a step's saddles with the learned potential PET-MAD (122 atoms): 2,357 s on 16 vCPUs (AMD EPYC).", "rev-vdW-DF2 search for a saddle and its ends in our DFT code, with the learned potential PET-MAD choosing the steps, 2 runs (122 atoms): 1,535 to 2,645 s each on 16 vCPUs (AMD EPYC).", "rev-vdW-DF2 relaxation of a slab in our DFT code (100 atoms): 112 s on 16 vCPUs (AMD EPYC).", "rev-vdW-DF2 single point on a slab in our DFT code, with a search for lower electronic states, 3 runs (100 to 122 atoms): 64 to 835 s each on 16 vCPUs (AMD EPYC).", "r²SCAN+rVV10 single point on a slab in our DFT code, with a search for lower electronic states, 2 runs (100 to 122 atoms): 253 to 384 s each on 16 vCPUs (AMD EPYC).", "optB88-vdW single point on a slab in our DFT code, with a search for lower electronic states, 2 runs (100 to 122 atoms): 78 to 179 s each on 16 vCPUs (AMD EPYC).", "RPBE single point on a slab in our DFT code, with a search for lower electronic states, 2 runs (100 to 122 atoms): 63 to 104 s each on 16 vCPUs (AMD EPYC).", "searches for saddles and their ends with a learned potential, and not DFT (122 atoms): 14 s on one shared H100.", "rev-vdW-DF2 force constants of an adsorbate by finite differences in our DFT code, 4 runs (122 atoms): 1,491 to 2,109 s each on 16 vCPUs (AMD EPYC)."]}